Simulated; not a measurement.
{"material": "amorphous Sb₁₉Ge₁₂Se₄₁Te₂₈", "nominal_atomic_percent": {"Ge": 12.0, "Sb": 19.0, "Se": 41.0, "Te": 28.0}, "how_its_cells_were_made": "A learned potential (a NEP) cooled 6 melts of about 100 atoms (starting temperature 1200 K) at 0.7 K/ps, under 0.3 GPa, and another, PET-MAD, annealed them. VASP, in r²SCAN+rVV10 without spin, then relaxed each glass's atoms and volume at 0 K. The melts were cooled under a load, which was chosen to bring six trial glasses near their measured densities. So fast a quench leaves more disorder than a real glass has, and the composition may really crystallise or unmix.", "cell": "Number 4 of 6. One cell's values scatter about the glass's.", "atoms_in_the_cell": {"Ge": 12, "Sb": 20, "Se": 42, "Te": 29}, "structure": {"method": "A learned potential's quench, last relaxed in r²SCAN+rVV10 by our DFT code.", "cubic_cell_side_angstrom": 14.834, "positions_angstrom": {"Ge": [[3.44, 10.82, 10.35], [0.95, 4.73, 2.65], [7.09, 10.15, 10.67], [2.55, 10.36, 4.69], [13.93, 14.8, 14.82], [10.93, 1.83, 9.05], [11.84, 11.15, 2.8], [8.7, 7.56, 13.35], [2.28, 8.8, 13.23], [1.05, 12.36, 7.15], [13.26, 4.7, 5.27], [6.64, 0.96, 1.86]], "Sb": [[3.99, 6.03, 14.21], [0.43, 12.68, 2.91], [12.99, 4.57, 10.2], [4.23, 4.72, 8.4], [8.89, 3.96, 13.79], [7.66, 2.93, 10.17], [13.23, 1.25, 5.34], [14.69, 11.24, 11.59], [12.62, 3.42, 14.47], [5.47, 2.89, 4.93], [5.05, 8.62, 6.89], [9.07, 7.71, 2.1], [3.37, 3.49, 11.88], [8.25, 10.82, 0.02], [3.0, 2.19, 1.27], [10.51, 14.31, 0.06], [0.28, 1.2, 9.14], [9.33, 3.04, 2.41], [12.64, 7.81, 1.28], [11.86, 13.14, 9.71]], "Se": [[12.57, 3.19, 3.6], [13.76, 11.11, 1.42], [6.83, 9.03, 12.81], [12.41, 0.35, 1.77], [6.59, 14.72, 14.57], [9.88, 12.19, 1.81], [1.22, 13.98, 0.66], [7.45, 6.62, 0.31], [7.65, 12.68, 4.57], [14.67, 5.72, 0.85], [13.04, 5.27, 12.7], [10.95, 5.9, 1.79], [2.75, 11.52, 2.63], [4.28, 12.85, 9.62], [14.14, 3.14, 6.92], [9.19, 0.59, 10.02], [9.37, 5.79, 11.93], [12.05, 12.45, 4.77], [3.25, 7.11, 11.9], [12.46, 10.73, 10.38], [3.85, 11.0, 6.6], [2.94, 8.08, 0.57], [13.7, 13.65, 7.86], [12.83, 1.53, 10.53], [8.69, 0.58, 3.07], [12.51, 13.41, 13.48], [0.76, 2.34, 2.54], [10.67, 2.14, 13.12], [13.41, 7.52, 7.46], [1.26, 14.64, 11.17], [1.43, 14.27, 5.43], [3.27, 10.93, 12.74], [6.23, 4.79, 6.76], [10.48, 4.14, 9.3], [0.3, 10.61, 5.34], [0.41, 5.89, 4.66], [5.09, 9.14, 9.71], [11.58, 8.91, 3.52], [6.85, 3.33, 1.55], [2.01, 4.26, 13.98], [6.92, 2.67, 12.65], [14.48, 1.88, 13.54]], "Te": [[4.5, 0.42, 3.23], [9.7, 12.51, 8.0], [9.19, 12.27, 12.63], [5.41, 1.32, 9.23], [3.62, 4.74, 2.52], [3.79, 8.05, 4.18], [3.54, 0.66, 11.88], [6.95, 1.17, 6.8], [7.77, 10.17, 4.76], [6.21, 5.73, 10.34], [10.84, 8.97, 13.96], [2.86, 2.96, 6.02], [10.68, 1.24, 6.5], [1.31, 3.85, 10.05], [5.86, 9.39, 2.8], [5.98, 12.44, 0.73], [2.93, 0.5, 7.27], [9.28, 8.91, 9.76], [2.79, 7.08, 7.6], [14.53, 8.89, 13.12], [12.52, 7.35, 9.84], [7.57, 6.45, 4.16], [11.49, 6.35, 6.13], [5.95, 13.38, 6.43], [1.18, 9.94, 9.45], [9.16, 4.29, 4.98], [7.86, 6.96, 8.41], [11.03, 10.72, 6.43], [6.7, 12.7, 11.16]]}}, "density": {"method": "The volume that VASP's r²SCAN+rVV10 gave after the learned potential's quench.", "known_error": "It was about 4% under the measured density in 32 chalcogenide glasses and films.", "g_per_cm3": 5.25}, "thermal_conductivity": {"method": "Calculated by the harmonic theory of Allen and Feldman, in r²SCAN+rVV10 without spin, by our plane-wave PAW DFT code. That relaxed the cell's atoms again at its volume, to 0.003 eV/Å, and found its force constants by perturbation theory, at 300 eV and Γ. They were interpolated to 4×4×4 wavevectors, with the long-ranged forces of the Born charges. A mode's diffusivity sums its couplings to the others by the heat flux, and we gave that sum's delta function a Gaussian's standard deviation of 0.31 meV, which is four spacings of the lower half of the modes. The modes have Bose–Einstein statistics, and the structure is frozen at every temperature. Anharmonicity, the long free paths of sound waves, any electrons' heat and a film's interfaces are left out.", "known_error": "It usually reads low, and it failed its check on changes. For about 35 chalcogenide glasses and films at room temperature, it gave a median of about 0.75 of the measured value, and 0.6 to 1.15 for eight in ten. Most bulk selenides read about 0.7, as did Ge₂Sb₂Te₅, the best-measured film, while one laboratory's films and two Te-rich glasses mostly read high. It followed the changes among bulk Ge–Ga–Se glasses, but among like tellurides it did worse than assuming none. Other temperatures are unchecked, and many such glasses soften or crystallise below 600 K.", "at_300_k_w_per_m_k": 0.143, "along_x_y_and_z_at_300_k_w_per_m_k": [0.147, 0.145, 0.138], "by_temperature_w_per_m_k": {"100 K": 0.133, "150 K": 0.139, "200 K": 0.141, "250 K": 0.143, "300 K": 0.143, "400 K": 0.144, "500 K": 0.144, "600 K": 0.144}}, "dielectric_response": {"method": "Perturbation theory in r²SCAN+rVV10 by our DFT code, on one shifted k-point, with the ions' part from the harmonic modes at Γ. One soft mode can dominate that part in a cell.", "known_error": "These weren't checked against measurements, and defect levels in a quenched cell's gap can inflate them. In 99 chalcogenide cells the electronic constant was a median 6% above that of a method in VASP, and the static one 9%. In this cell, the program warned that the k-points may be too few for this response.", "electronic_dielectric_constant": 11.8, "static_dielectric_constant": 23.7, "mean_born_charges_e": {"Ge": 2.54, "Sb": 3.18, "Se": -1.88, "Te": -0.52}}, "run_times": ["r²SCAN+rVV10 relaxation, perturbation theory with a field and Allen–Feldman sums in our DFT code (103 atoms): 3,678 s on 16 vCPUs (AMD EPYC)."]}